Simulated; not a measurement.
{"formula": "RuZnSn", "space_group": "I4/mmm", "property": "Mössbauer parameters", "of": {"nucleus": "119Sn"}, "method": {"name": "r²SCAN", "program": "dft", "known_error": "In our tests its isomer shifts missed 27 measured ones by 0.12 mm/s on average, and its splittings were typically a quarter off, and too large for tin(II)."}, "notes": ["The parameters are for atoms at rest. Velocities are for the γ ray of 23.87 keV. The splitting has the sign of eQVzz, for the excited level's tabulated quadrupole moment Q of −132 mb (Stone, IAEA, INDC(NDS)-0833, 2021).", "The hyperfine field rests on the calculated magnetic order, leaves out its orbital and dipolar parts, and isn't given as a value. At Sb in Pd₂MnSb it was 15% too large (Phys. Rev. C 13, OSTI 7362589).", "The isomer shift is against CaSnO₃ or SnO₂, from the density at the nucleus by a straight line that is fitted to the measured shifts of 27 sites. How well it ranks similar crystals hasn't been tested.", "Spin–orbit coupling is left out, which can move the gradients at and beside Sn. In our tests it moved some heavy elements' by next to nothing, and Bi's in Bi₂Se₃ by over half.", "The gradients are those of the magnetic state, whose order, uneven filling of the orbitals or slight distortion can give a site a gradient or an asymmetry that the structure's symmetry forbids.", "The remaining notes are on the crystal's structure and ground state.", "The magnetic orders were compared without spin–orbit coupling, which is strong on Ru, and can change which is lowest."], "caution": "The crystal's structure or ground state is in some doubt; see the notes after the results.", "structure": {"cell": {"a": 3.705, "c": 14.558}, "sites": [["Ru", "4e", 0, 0, 0.1222], ["Zn", "4c", 0, 0.5, 0], ["Sn", "4e", 0, 0, 0.3137]], "relaxed_in": "r²SCAN", "starting_structure": "a calculated one from the Alexandria database"}, "values": {"sites": {"Sn": {"isomer_shift_mm_per_s": 1.68, "quadrupole_splitting_mm_per_s": 0.26, "Vzz_1e21_V_per_m2": -3.12, "asymmetry": 0, "Vzz_axis": "along c (towards a neighbouring Ru)", "contact_hyperfine_field_T": null}}}, "ground_state": {"method": "r²SCAN", "program": "dft", "energy_above_hull_meV_per_atom": 61, "magnetic_order": "antiferromagnetic", "kind_of_order_is_decided_in_this_method": false}, "notes_on_the_results": {"notes": ["At Sn the calculation gives a contact hyperfine field of size 5.2 T.", "By Löwdin's projections, Sn's valence shell holds 1.39 s and 2.71 p electrons, of which the p orbital along the axis of Vzz holds 0.98 electrons, and the two across it 0.86 each on average. These counts move charge from anions to cations, so they compare only between sites with like neighbours, and to about 0.03 electron. In our tests an imbalance of under 0.2 electron followed the gradient poorly. In a few test crystals an s electron was worth about +3.6 mm/s of shift, and a p electron −0.4.", "The remaining notes are on the crystal's structure and ground state.", "The magnetic order is undecided, since the lowest states are too close to rank with confidence. Only some starts reach its moments, and DFT often gives such a metal moments that the real one lacks, so this one's may not be real."]}, "run_times": {"this_property": ["r²SCAN single point with electric field gradients, 2 runs (12 atoms, spin-polarised): 20 s (484 k-points) and 24 s (864 k-points) on 16 vCPUs (AMD EPYC).", "r²SCAN single point (12 atoms, 512 k-points, spin-polarised): 30 s on 16 vCPUs (AMD EPYC).", "Together these used 20 vCPU-minutes."]}}